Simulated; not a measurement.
{"formula": "Li2IrO3", "space_group": "C2/m", "property": "relaxed structure and ground state", "method": {"name": "optB86b-vdW", "program": "VASP 6.6.1", "in_general": "The crystal is relaxed with density functional theory in VASP, a plane-wave PAW code, using optB86b-vdW, a nonlocal van der Waals functional, with spin. DFT starts from a learned potential's guess (PET-MAD or PET-OMat) where that lies near the starting structure, and from the starting structure too where the guess goes far. A few collinear magnetic orders are tried wherever a moment survives, and the relaxation keeps the starting symmetry unless such an order lowers it. All this is at 0 K, for perfectly ordered crystals, without zero-point energy, spin–orbit coupling or a Hubbard U. VASP gives the energies, forces and stresses, and our own optimiser moves the atoms and the cell, with the stress corrected for the finite cutoff.", "caveats": ["The ground state's runs didn't search the filling of the open d or f shell, so a state of lower energy, perhaps with a gap, may have been missed."]}, "caution": "Some of these results are doubtful; see the notes after them.", "structure": {"cell": {"a": 5.046, "b": 8.943, "c": 5.113, "beta": 109}, "sites": [["Li", "2a", 0, 0, 0], ["Li", "2d", 0, 0.5, 0.5], ["Li", "4g", 0, 0.3403, 0], ["Ir", "4h", 0, 0.1689, 0.5], ["O", "4i", 0.2321, 0, 0.7323], ["O", "8j", 0.2494, 0.1699, 0.2589]], "relaxed_in": "optB86b-vdW", "starting_structure": "a calculated one from the Open Quantum Materials Database", "before_relaxation": {"space_group": "C2/m", "cell": {"a": 5.083, "b": 8.891, "c": 5.096, "beta": 109.39}, "sites": [["Li", "2a", 0, 0, 0], ["Li", "2d", 0, 0.5, 0.5], ["Li", "4g", 0, 0.3411, 0], ["Ir", "4h", 0, 0.1682, 0.5], ["O", "4i", 0.2366, 0, 0.7368], ["O", "8j", 0.2483, 0.1704, 0.2579]]}}, "values": {"volume_Å3_per_atom": 9.09, "density_g_per_cm3": 7.74, "formation_energy_eV_per_atom": -1.524, "band_gap_eV": 0.0, "magnetic_order": "ferromagnetic", "net_spin_moment_μB_per_formula_unit": 0.98, "largest_atomic_spin_moment_μB": 0.51}, "notes_on_the_results": {"notes": ["Relaxed Li₂IrO₃: space group C2/m, 12 atoms in the primitive cell, 9.09 Å³ per atom, 7.74 g/cm³", "Neighbours: Li1 has 6 O (2 at 2.07 and 4 at 2.14 Å) [LiO₆ octahedron, angles 86 to 94°]. Li2 has 6 O (2 at 2.07 and 4 at 2.10 Å) [LiO₆ octahedron]. Li3 has 6 O (2 at 2.11, 2 at 2.13 and 2 at 2.14 Å) [LiO₆ octahedron, angles 86 to 96°]. Ir has 6 O (2 at 2.03, 2 at 2.04 and 2 at 2.05 Å) [IrO₆ octahedron, angles 84 to 93°]. O1 has 2 Ir at 2.04 Å and 4 Li (2 at 2.07 and 2 at 2.13 Å). O2 has 2 Ir at 2.03 and 2.05 Å and 4 Li (1 at 2.10, 1 at 2.11 and 2 at 2.14 Å). The shortest Li–Li distance is 2.86 Å, Ir–Ir 2.91 Å and Li–Ir 2.94 Å.", "Formation energy: −1.524 eV per atom, from bcc Li (space group Im-3m), fcc Ir (space group Fm-3m) and O₂ molecules.", "Magnetism: undecided, since the lowest states are too close to rank with confidence. One has opposed spins and no net moment, and the results here are for another, which is ferromagnetic, with a net moment of 0.98 μB per formula unit (μ₀M = 0.209 T). The moments within atomic spheres, whose radii are about 0.4 of each atom's shortest bond and so grow with it, are Ir 0.51, O1 0.08, O2 0.09 μB.", "No state is clearly lower than this one, of those found from 14 collinear starts. On the structure relaxed from parallel spins, rougher runs with fewer k-points give the states these energies in meV per Ir, by the share of Ir–Ir pairs that are opposed: none at 2.90 Å, none at 3.02 Å and half at 5.13 Å, −1.2; parallel, 0; none at 2.90 Å, all at 3.02 Å and all at 5.13 Å, +5.8; none at 2.90 Å, all at 3.02 Å and half at 5.13 Å, +6.3. With the full k-points, and relaxed only where that promised a gain, the best other state lies 1.5 meV per Ir lower. That is within these runs' error, and here parallel spins are shown. The list leaves out further states, from +12.7 up.", "Band gap (optB86b-vdW): none, as the valence and conduction bands overlap, by at least 0.23 eV. The density of states at the Fermi level, averaged over about 0.1 eV, is 0.28 per eV per atom. Its spin polarisation is 24%, in favour of the minority spin. It is on the verge of being a half-metal, and isn't counted as one: the majority spin has a gap of 2.12 eV, with the Fermi level within 0.05 eV of its lower edge."]}, "run_times": {"this_calculation": ["VASP, optB86b-vdW single point, 9 runs (12 atoms): from 34 s (45 k-points, spin-polarised, light settings) to 3.0 min (8×8×8 k-mesh, spin-polarised) on 16 vCPUs, summing to 13 min.", "VASP, optB86b-vdW single point, 13 runs (spin-polarised): from 94 s (24 atoms, 80 k-points, light settings) to 11 min (48 atoms, 48 k-points, light settings) on 32 vCPUs, summing to 49 min.", "The learned potential PET-OMat, finite-difference Hessian to precondition DFT's relaxation, 3 runs: from 8 s (24 atoms) to 14 s (12 atoms) on 4 vCPUs (AMD EPYC), summing to 31 s.", "VASP, optB86b-vdW relaxation, 2 runs (12 atoms, spin-polarised): 9.5 min (8×8×8 k-mesh, 3 steps) and 9.9 min (192 k-points, 4 steps) on 16 vCPUs.", "VASP, optB86b-vdW relaxation (24 atoms, 90 k-points, spin-polarised, 5 steps): 15 min on 32 vCPUs (AMD EPYC).", "VASP, optB86b-vdW single point with band energies (12 atoms, 8×8×8 k-mesh, bands at 1,498 k-points, spin-polarised): 20 min on 16 vCPUs (AMD EPYC).", "Together these used 48 vCPU-hours."]}}